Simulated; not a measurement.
{"property": "binding energies and charge levels of a defect pair", "host": "fluorite CaF₂", "formula": "CaF2", "space_group": "Fm-3m", "defect": "Y on a site of Ca next to an interstitial H", "symbol": "Y_Ca–H_i", "method": "The defects' values and the gaps are calculated by DFT, and not measured. The main ones are the hybrid HSE06's, with PBE0's and r²SCAN's beside them where those were obtained. The program is the DFT code, a plane-wave PAW code, at 420 eV, with one mean-value k-point in each supercell. In every functional the cell is held at r²SCAN's lattice, and the host's sites and the distances between them are r²SCAN's. At each charge r²SCAN relaxed many starts in the small cell (sites, bonds made or broken, spins and random moves), and the best of those in the main cell. HSE06 then relaxed the best few at the charges that might be stable, with further starts where a carrier might settle on one atom. PBE0, whose gap is wider, relaxed HSE06's lowest states again. Charged cells have Kumagai and Oba's correction (Phys. Rev. B 89, 195205), by our own code, with the static permittivity. Band edges are the perfect crystal's in the same functional, a hybrid's from a coarse mesh plus r²SCAN's change to a fine one, and they aren't shifted to the measured gap. As a check of the size, r²SCAN's lowest structures were relaxed again in the large cell. There is no spin–orbit coupling, dispersion term or vibrational energy. Each run's spin is collinear and fixed. Open shells with no net spin were tried only on dangling bonds in a covalent crystal, or where some moments had turned over by themselves. Holes on separate anions were mostly tried only with parallel spins, so their net spin is undecided.", "known_error": "Against 60 measured levels of pairs, most of them in Si and none a deep one in an oxide, this method's HSE06 missed by 0.09 eV on average and by at most 0.42, so close levels or spins may be in the wrong order, and 14 of the 60 came out metastable or at or beyond a band's edge. Against 18 measured binding energies HSE06 missed by 0.21 eV on average and by at most 0.74, nearly always binding too strongly. Other functionals' values weren't checked against measurements. Levels in wide-gap oxides and nitrides are probably less sure, since they move with the share of exact exchange. The large cell moved about 95% of r²SCAN's levels and bindings by 0.09 eV or less, though it tends to move a layered host's further. Searching 61 defects again, with three times the random moves, found a lower state in HSE06 for 5 of them, by 0.2 to 0.5 eV, and at 7 of 183 stable charges.", "definitions": "The two parts are nearest neighbours of their kinds of site, and an interstitial lies beside its partner or on an atom beside it. A binding energy is the separate parts' energy less the pair's, so it's positive where they attract. At a fixed charge the parts share it in the cheapest way that their counted states allow, which may leave a hole (h⁺) or an electron (e⁻) to the crystal. At a given Fermi level each has its own stable charge, and electrons come and go at that level. A neutral defect is the lowest of its neutral state and its charged ones with their carriers given to the crystal, at the band's edge or self-trapped. Each charge has the lowest sites, shape and spin that were found for it, so a level may join states on unlike sites. Levels are thermodynamic. Stable charges, structures and unlabelled values are HSE06's. A level at or just beyond an edge is of a localised state, and may lie inside the real gap, above all where HSE06's is too narrow. Another functional's values are for the same charges, from its own valence band, and may lie outside its own gap. They're left out where no such state was obtained in it, or its lowest isn't counted. A state isn't counted if a carrier has over 30% of its weight spread on the far half of the atoms, so shallow, hydrogen-like levels are missing, and such a donor or acceptor shows as charged across the gap. Nor is one in which the host breaks down at an extreme charge, by joining its anions with more holes than the parts bring or by further atoms leaving their sites, though most that have a milder charge's shape do count, as do most pairs with v_O at +2. Such states weren't searched in full. A state's energy is its cell's less the perfect cell's, with its electrons exchanged at the valence band's top and no reservoir for its atoms. Its nearest atoms are in Å from its middle. An atom's moment is the spin in its share of the cell, which can be a neighbour's dangling bond's. A small v is a vacancy.", "notes_with_values_in_HSE06_unless_they_name_another_method": ["Some of these results are doubtful; see the notes after them."], "band_gap_eV": {"HSE06": 9.45, "PBE0": 10.22, "r2SCAN": 8.03}, "binding_energies": {"at_fixed_charge": [{"reaction": "Y_Ca(+1) + H_i(+1) → Y_Ca–H_i(+2)", "binding_eV": {"HSE06": -0.6, "PBE0": -0.6, "r2SCAN": -0.61, "r2SCAN_in_the_large_cell": -0.6}}, {"reaction": "Y_Ca(+1) + H_i(-1) → Y_Ca–H_i(0)", "binding_eV": {"HSE06": 0.71, "PBE0": 0.71, "r2SCAN": 0.73, "r2SCAN_in_the_large_cell": 0.73}}, {"reaction": "Y_Ca(0) + H_i(-1) → Y_Ca–H_i(-1)", "binding_eV": {"HSE06": 0.62, "PBE0": 0.62, "r2SCAN": 0.62, "r2SCAN_in_the_large_cell": 0.63}}, {"reaction": "Y_Ca(-1) + H_i(-1) → Y_Ca–H_i(-2)", "binding_eV": {"HSE06": -0.05, "PBE0": -0.07, "r2SCAN": -0.03, "r2SCAN_in_the_large_cell": -0.04}}], "by_fermi_level_in_HSE06": [{"fermi_level": "the host's own trapped hole's", "reaction": "Y_Ca(+1) + H_i(+1) → Y_Ca–H_i(+2)", "binding_eV": {"HSE06": -0.6}}, {"fermi_level": "mid-gap", "reaction": "Y_Ca(+1) + H_i(+1) → Y_Ca–H_i(+2)", "binding_eV": {"HSE06": -0.6}}, {"fermi_level": "the conduction band's bottom", "reaction": "Y_Ca(-1) + H_i(-1) → Y_Ca–H_i(-2)", "binding_eV": {"HSE06": -0.05}}], "between_neutral_defects_in_HSE06": {"binding_eV": {"HSE06": 3.9}, "with_their_carriers_in_the_crystal": []}}, "stable_charges_in_HSE06": [2, 0, -1, -2], "charge_transition_levels": [{"transition": "(+2/0)", "above_valence_band_eV": {"HSE06": 5.39, "PBE0": 5.78, "r2SCAN": 4.19, "r2SCAN_in_the_large_cell": 4.19}, "below_conduction_band_in_HSE06_eV": 4.06}, {"transition": "(0/-1)", "above_valence_band_eV": {"HSE06": 8.97, "PBE0": 9.37, "r2SCAN": 7.76, "r2SCAN_in_the_large_cell": 7.76}, "below_conduction_band_in_HSE06_eV": 0.48}, {"transition": "(-1/-2)", "above_valence_band_eV": {"HSE06": 9.4, "PBE0": 9.81, "r2SCAN": 8.3, "r2SCAN_in_the_large_cell": 8.3}, "below_conduction_band_in_HSE06_eV": 0.05}], "levels_of_metastable_charges_between": [{"transition": "(+2/+1)", "above_valence_band_eV": {"HSE06": 5.77, "r2SCAN": 4.43}, "below_conduction_band_in_HSE06_eV": 3.68}, {"transition": "(+1/0)", "above_valence_band_eV": {"HSE06": 5.01, "r2SCAN": 3.95}, "below_conduction_band_in_HSE06_eV": 4.44}], "parts_alone": {"Y_Ca": {"stable_charges_in_HSE06": [1, -1], "charge_transition_levels": [{"transition": "(+1/-1)", "above_valence_band_eV": {"HSE06": 8.8, "PBE0": 9.2, "r2SCAN": 7.65, "r2SCAN_in_the_large_cell": 7.65}, "below_conduction_band_in_HSE06_eV": 0.65}], "levels_of_metastable_charges_between": [{"transition": "(+1/0)", "above_valence_band_eV": {"HSE06": 8.88, "PBE0": 9.28, "r2SCAN": 7.65, "r2SCAN_in_the_large_cell": 7.66}, "below_conduction_band_in_HSE06_eV": 0.57}, {"transition": "(0/-1)", "above_valence_band_eV": {"HSE06": 8.73, "PBE0": 9.12, "r2SCAN": 7.64, "r2SCAN_in_the_large_cell": 7.64}, "below_conduction_band_in_HSE06_eV": 0.72}]}, "H_i": {"stable_charges_in_HSE06": [1, -1], "charge_transition_levels": [{"transition": "(+1/-1)", "above_valence_band_eV": {"HSE06": 6.04, "PBE0": 6.43, "r2SCAN": 4.86, "r2SCAN_in_the_large_cell": 4.86}, "below_conduction_band_in_HSE06_eV": 3.41}], "levels_of_metastable_charges_between": [{"transition": "(+1/0)", "above_valence_band_eV": {"HSE06": 6.39, "PBE0": 6.77, "r2SCAN": 5.06, "r2SCAN_in_the_large_cell": 5.04}, "below_conduction_band_in_HSE06_eV": 3.06}, {"transition": "(0/-1)", "above_valence_band_eV": {"HSE06": 5.69, "PBE0": 6.09, "r2SCAN": 4.66, "r2SCAN_in_the_large_cell": 4.68}, "below_conduction_band_in_HSE06_eV": 3.76}]}}, "states": [{"method": "HSE06", "charge": 2, "stable_for_fermi_levels_eV": [0.0, 5.39], "net_spin_μB": 0, "structure": "One Y lies on an 8-fold site of Ca, with 8 F at 2.22 to 2.46 Å. One H lies between the sites, with 2 F at 1.08 to 1.16 Å. Those two atoms are 3.32 Å apart.", "energy_eV": {"HSE06": -2059.18}, "of_which_Kumagai_Oba_correction_eV": 1.062, "nearest_atoms": ["Y -0.68 1.35 0.68", "H 0.68 -1.35 -0.68", "F 0.71 -2.43 -0.71", "F 0.68 -0.19 -0.67", "F -1.97 2.62 1.97", "F 0.67 2.50 -0.67", "F -1.94 -0.01 1.93", "F -1.96 2.64 -0.65", "F 0.64 2.66 1.96", "Ca 2.33 -1.40 0.88", "Ca -0.88 -1.41 -2.34", "F 0.72 0.03 1.91", "F -1.91 0.02 -0.73", "F 0.77 -2.71 1.96", "F -1.97 -2.73 -0.78", "F 0.66 -0.03 -3.37", "F 3.38 -0.01 -0.65", "F 3.39 -2.75 -0.65", "F 0.65 -2.76 -3.38"], "next_state_found": {"method": "HSE06", "higher_by_eV": {"HSE06": 0.38}, "net_spin_μB": 0, "structure": "One Y lies 0.33 Å from an 8-fold site of Ca, with 8 F at 2.15 to 2.51 Å and 1 H at 2.31 Å. One H lies between the sites, with 2 F at 1.10 to 1.13 Å. Those two atoms are 2.31 Å apart."}}, {"method": "HSE06", "charge": 1, "stable_for_fermi_levels_eV": null, "net_spin_μB": 1, "structure": "One Y lies on an 8-fold site of Ca, with 8 F at 2.26 to 2.28 Å. One H lies between the sites, with 8 F at 2.36 to 2.44 Å and 4 Ca at 2.72 to 2.74 Å. Those two atoms are 4.70 Å apart. Its largest moments, in μB, are 0.82 on H.", "energy_eV": {"HSE06": -2053.412}, "of_which_Kumagai_Oba_correction_eV": 0.295}, {"method": "HSE06", "charge": 0, "stable_for_fermi_levels_eV": [5.39, 8.97], "net_spin_μB": 0, "structure": "One Y lies on an 8-fold site of Ca, with 1 H at 2.21 Å and 8 F at 2.27 to 2.40 Å. One H lies between the sites, with 1 Y at 2.21 Å, 8 F at 2.35 to 2.62 Å and 3 Ca at 2.66 to 2.67 Å. Those two atoms are 2.21 Å apart.", "energy_eV": {"HSE06": -2048.405}, "of_which_Kumagai_Oba_correction_eV": 0, "nearest_atoms": ["Y 0.00 1.10 0.00", "H 0.00 -1.10 0.00", "F 1.44 0.09 -1.43", "F 1.44 0.09 1.44", "F -1.43 0.09 -1.44", "F -1.44 0.08 1.44", "F -1.31 2.62 1.31", "F -1.30 2.62 -1.31", "F 1.31 2.62 -1.31", "F 1.31 2.62 1.31", "F -1.40 -2.81 1.41", "F 1.41 -2.80 -1.41", "F 1.41 -2.80 1.41", "F -1.41 -2.81 -1.41", "Ca -2.64 -1.42 0.00", "Ca 0.00 -1.42 -2.65", "Ca 0.00 -1.42 2.65", "Ca 2.65 -1.41 0.00", "Ca 0.00 -4.06 0.00"], "next_state_found": {"method": "HSE06", "higher_by_eV": {"HSE06": 0.13}, "net_spin_μB": 0, "structure": "One F lies between the sites, with 1 H at 2.30 Å, 1 Y at 2.32 Å, 7 F at 2.41 to 2.67 Å and 3 Ca at 2.53 to 2.77 Å. One Y lies on an 8-fold site of Ca, with 1 H at 2.20 Å and 8 F at 2.27 to 2.40 Å. One H lies on a 4-fold site of F, with 1 Y at 2.20 Å, 3 Ca at 2.21 to 2.44 Å and 4 F at 2.30 to 2.63 Å."}}, {"method": "HSE06", "charge": -1, "stable_for_fermi_levels_eV": [8.97, 9.4], "net_spin_μB": 1, "structure": "One F lies between the sites, with 1 Y at 2.22 Å, 3 Ca at 2.34 to 3.02 Å, 7 F at 2.41 to 2.97 Å and 1 H at 2.55 Å. One Y lies on an 8-fold site of Ca, with 1 H at 2.07 Å and 8 F at 2.22 to 2.56 Å. One H lies between the sites, with 1 Y at 2.07 Å, 2 Ca at 2.21 to 2.23 Å and 4 F at 2.37 to 2.55 Å. A 4-fold site of F is empty, 1.77 Å from the F, 2.10 Å from the Y and 1.35 Å from the H. Its largest moments, in μB, are 0.29 on Y, 0.13 on Ca, 0.11 on H and 0.10 on Ca.", "energy_eV": {"HSE06": -2039.437}, "of_which_Kumagai_Oba_correction_eV": 0.142, "nearest_atoms": ["F 0.66 -1.25 -0.27", "Y 0.84 0.95 -0.47", "H -1.14 0.54 -0.03", "Ca -1.64 -1.54 -0.61", "Ca -1.68 1.13 2.05", "Ca 1.01 -1.56 2.03", "F -3.18 -0.29 0.83", "F -0.31 2.67 0.74", "F 2.59 -0.16 0.75", "F -0.33 -0.16 -2.24", "F -0.46 -3.07 0.86", "F -0.34 2.48 -1.93", "F 2.38 -0.19 -1.97", "F 2.33 2.46 0.74", "F 2.32 2.46 -1.92", "F -0.39 -3.00 -2.01", "F 2.41 -3.00 0.78", "F -0.41 -0.29 3.49", "F -3.09 -0.24 -1.98", "F -3.09 2.51 0.76", "F 2.38 -2.97 -1.98", "Ca 0.97 -4.25 -0.58", "Ca 3.70 -1.60 -0.60", "Ca 1.00 -1.61 -3.31"], "next_state_found": {"method": "HSE06", "higher_by_eV": {"HSE06": 0.26}, "net_spin_μB": 1, "structure": "One F lies between the sites, with 4 Ca at 2.31 to 2.94 Å, 7 F at 2.44 to 2.88 Å and 1 H at 2.77 Å. One Y lies on an 8-fold site of Ca, with 1 H at 2.10 Å and 7 F at 2.30 to 2.47 Å. One H lies between the sites, with 1 Y at 2.10 Å, 2 Ca at 2.24 Å and 3 F at 2.35 to 2.51 Å. A 4-fold site of F is empty, 1.88 Å from the F, 2.20 Å from the Y and 1.46 Å from the H. Its largest moments, in μB, are 0.29 on Y, 0.15 on Ca, 0.14 on H and 0.11 on F."}}, {"method": "HSE06", "charge": -2, "stable_for_fermi_levels_eV": [9.4, 9.45], "net_spin_μB": 0, "structure": "One F lies between the sites, with 1 Y at 2.27 Å, 4 Ca at 2.39 to 2.85 Å and 7 F at 2.43 to 2.75 Å. One Y lies 0.37 Å from an 8-fold site of Ca, with 1 H at 2.11 Å and 8 F at 2.27 to 2.80 Å. One H lies between the sites, with 1 Y at 2.11 Å, 2 Ca at 2.28 to 2.37 Å and 6 F at 2.39 to 2.72 Å. A 4-fold site of F is empty, 2.05 Å from the F, 2.00 Å from the Y and 1.80 Å from the H.", "energy_eV": {"HSE06": -2030.038}, "of_which_Kumagai_Oba_correction_eV": 0.71, "nearest_atoms": ["F 1.39 0.84 -0.35", "Y -0.88 0.80 -0.32", "H -0.77 -1.31 -0.21", "Ca 1.49 -1.55 -0.42", "Ca -1.04 -1.59 2.12", "Ca 1.54 0.99 2.12", "F 0.19 -0.28 -2.15", "F -2.66 -0.26 0.88", "F 0.19 2.60 0.89", "F 0.31 -3.18 0.93", "F -2.51 -0.26 -1.83", "F 3.12 -0.40 0.94", "F -2.44 2.36 0.84", "F 0.18 2.46 -1.87", "F 3.04 -0.36 -1.92", "F 3.03 2.46 0.92", "F 0.28 -3.07 -1.88", "F -2.52 -3.06 0.90", "F 3.01 2.45 -1.89", "F -2.52 2.44 -1.87", "Ca 1.63 1.06 -3.15", "Ca 4.24 1.01 -0.47", "Ca 1.61 3.69 -0.48", "F 0.28 -0.35 3.78", "F -2.50 -3.06 -1.87", "Ca -1.13 -1.70 -3.18"], "next_state_found": {"method": "HSE06", "higher_by_eV": {"HSE06": 0.04}, "net_spin_μB": 0, "structure": "One F lies between the sites, with 5 Ca at 2.38 to 2.76 Å and 7 F at 2.49 to 2.68 Å. One Y lies on an 8-fold site of Ca, with 1 H at 2.14 Å and 7 F at 2.31 to 2.68 Å. One H lies between the sites, with 1 Y at 2.14 Å, 2 Ca at 2.34 Å and 6 F at 2.37 to 2.67 Å. A 4-fold site of F is empty, 2.15 Å from the F, 2.09 Å from the Y and 1.84 Å from the H."}}], "search": {"charges_tried": [-4, -3, -2, -1, 0, 1, 2], "r2SCAN_relaxations_in_the_small_cell": 386, "r2SCAN_relaxations_in_the_main_cell": 53, "HSE06_relaxations": 22}, "host_crystal": {"lattice": "relaxed in r²SCAN", "primitive_cell_Å": ["2.7193 -2.7193 0.0000", "-2.7193 0.0000 -2.7193", "2.7193 2.7193 0.0000"], "atoms_Å": ["Ca 0.0000 0.0000 0.0000", "F 1.3596 -1.3596 -1.3596", "F 1.3596 1.3596 -1.3596"], "static_permittivity_in_r2SCAN_xx_yy_zz": [7.2, 7.2, 7.2], "supercells": {"small": {"atoms": 72, "nearest_image_Å": 10.2}, "main": {"atoms": 120, "nearest_image_Å": 12.8, "matrix": [[-4, -3, -1], [-2, 2, 1], [-2, -3, -4]], "k_point": [0.23, -0.23, 0.25]}, "large": {"atoms": 240, "nearest_image_Å": 16.3}}}, "notes_on_the_results": {"notes_with_values_in_HSE06_unless_they_name_another_method": ["Y_Ca–H_i(+2) was, in r²SCAN, 0.20 eV lower with its parts further apart, which isn't counted.", "Y_Ca–H_i(+2) was, in HSE06, 0.21 eV lower with its parts further apart, which isn't counted.", "Y_Ca–H_i(-1) has more of the host's atoms off their sites than at +2, so its further carriers may be held by the rearranged host as much as by the defect.", "Y_Ca–H_i(-2) has more of the host's atoms off their sites than at +2, so its further carriers may be held by the rearranged host as much as by the defect.", "Y_Ca(-1) has more of the host's atoms off their sites than at +1, so its further carriers may be held by the rearranged host as much as by the defect.", "In HSE06 the host traps a hole by itself, 0.40 eV from the band's edge, so a further one that a defect holds no more than 0.05 eV deeper isn't counted."]}, "run_times": ["search of many r²SCAN relaxations, four at a time, in the small cell, 11 runs (72 to 73 atoms): 592 to 1,931 s each on 16 vCPUs (AMD EPYC).", "r²SCAN relaxation, in the main cell, 54 runs: 36 to 264 s each on 8 vCPUs (AMD EPYC, Intel Xeon).", "HSE06 band edges, in the primitive cell (3 atoms): 7 s on 32 vCPUs (AMD EPYC).", "r²SCAN band edges, in the primitive cell, 2 runs (3 atoms): 5 to 17 s each on 32 vCPUs (AMD EPYC).", "HSE06 relaxation, in the main cell, 23 runs: 5 to 19 s each on one H100.", "r²SCAN relaxation, in the large cell, 5 runs: 4 to 8 s each on one H100.", "PBE0 relaxation, in the main cell, 5 runs: 5 to 7 s each on one H100.", "PBE0 band edges, in the primitive cell (3 atoms): 6 s on 32 vCPUs (AMD EPYC)."]}